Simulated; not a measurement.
{"formula": "TiFe4Si3", "space_group": "P4/mmm", "property": "Seebeck coefficient against doping and temperature", "of": {"carriers": "holes"}, "method": {"name": "Boltzmann equation at a constant relaxation time, on HSE06's bands with spin–orbit coupling", "program": "The DFT code and BoltzTraP2 26.3.1", "known_error": "In our tests on five undoped semimetals at 300 K, it had the wrong sign in two, and missed the measured coefficients by 8 to 79 μV/K, while it gave another, Fe₂VAl, a false gap of about 1 eV. In later tests with the DFT code on ScAs and WSi₂, whose bands overlap by over 1 eV, it had the right signs, and missed their small coefficients by up to 7 μV/K. In our tests on 16 doped crystals with gaps under 1 eV in r²SCAN, it missed 66 measured coefficients by 20 μV/K in the median, and nine in ten by under 70. Our tests had bands that were fitted to HSE06's levels at fewer k-points."}, "notes": ["In an intermetallic compound of a transition metal, HSE06 can make the gap far too wide.", "Each mass is that of one parabolic band with as many holes and the same conductivity or Seebeck coefficient. Those are of the holes alone, and count the undoped crystal's own among them.", "The values without an axis are for grains of all orientations side by side.", "While one sign of carrier conducts, the coefficient depends on how the relaxation time changes with energy, and not on its length. The second set of values has scattering in proportion to the density of states, which in doped crystals missed measurements by more, nearly always falling short, and sometimes had the wrong sign.", "The highest power factor is sought among the dopings of 10¹⁷ to 10²¹ per cm³ that give the coefficient the carriers' own sign, and leave the Fermi level within 0.5 eV of the gap.", "Doping only moves the Fermi level in the static crystal's bands, which is crude at 10²¹ per cm³. Phonon drag and polarons are left out, and whether the crystal can be so doped or so heated isn't calculated.", "The remaining notes are on the crystal's structure and ground state.", "In an intermetallic compound, boride, carbide or silicide of a transition metal, the gap in r²SCAN can be too wide as well as too narrow."], "caution": "Some of these results are doubtful; see the notes after them.", "structure": {"cell": {"a": 3.924, "c": 5.552}, "sites": [["Ti", "1a", 0, 0, 0], ["Fe", "4i", 0, 0.5, 0.2594], ["Si", "1b", 0, 0, 0.5], ["Si", "1c", 0.5, 0.5, 0], ["Si", "1d", 0.5, 0.5, 0.5]], "relaxed_in": "r²SCAN", "starting_structure": "a guess, made by putting other elements into another crystal's structure, and relaxing or resizing it with learned potentials"}, "values": {"net_doping_per_cm3": [1e+18, 1e+19, 1e+20, 1e+21], "seebeck_coefficient_microvolt_per_K": {"300 K": [474, 289, 143, 39], "600 K": [606, 410, 225, 75], "900 K": [608, 468, 275, 105]}, "seebeck_coefficient_with_scattering_by_density_of_states_microvolt_per_K": {"300 K": [349, 167, 67, 25], "600 K": [493, 300, 141, 48], "900 K": [557, 380, 200, 70]}, "seebeck_coefficient_by_axis_microvolt_per_K": {"a": {"300 K": [477, 293, 147, 38], "600 K": [611, 414, 229, 74], "900 K": [619, 470, 277, 104]}, "c": {"300 K": [448, 261, 109, 50], "600 K": [562, 366, 184, 90], "900 K": [482, 436, 251, 126]}}, "conductivity_over_relaxation_time_1e18_per_ohm_m_s": {"300 K": [0.065, 0.64, 6.2, 49], "600 K": [0.059, 0.59, 5.7, 48], "900 K": [0.067, 0.54, 5.3, 46]}, "conductivity_over_relaxation_time_by_axis_1e18_per_ohm_m_s": {"a": {"300 K": [0.086, 0.85, 8.3, 70], "600 K": [0.08, 0.8, 7.9, 68], "900 K": [0.092, 0.75, 7.4, 65]}, "c": {"300 K": [0.024, 0.23, 1.9, 7.2], "600 K": [0.016, 0.16, 1.4, 8.0], "900 K": [0.016, 0.12, 1.1, 8.5]}}, "undoped_seebeck_coefficient_microvolt_per_K": {"600 K": 694, "900 K": 507}, "undoped_seebeck_coefficient_with_scattering_by_density_of_states_microvolt_per_K": {"600 K": 900, "900 K": 618}, "undoped_seebeck_coefficient_by_axis_microvolt_per_K": {"a": {"600 K": 746, "900 K": 551}, "c": {"600 K": 284, "900 K": 118}}, "undoped_conductivity_over_relaxation_time_1e18_per_ohm_m_s": {"600 K": 0.00042, "900 K": 0.031}, "undoped_conductivity_over_relaxation_time_by_axis_1e18_per_ohm_m_s": {"a": {"600 K": 0.00056, "900 K": 0.042}, "c": {"600 K": 0.00014, "900 K": 0.0095}}, "undoped_carriers_of_each_sign_per_cm3": {"600 K": 6000000000000000.0, "900 K": 5e+17}, "fermi_level_below_the_valence_band_top_eV": {"300 K": [-0.06, 0.0, 0.09, 0.29], "600 K": [-0.2, -0.08, 0.05, 0.28], "900 K": [-0.36, -0.2, -0.01, 0.27]}, "conductivity_mass_in_electron_masses": {"300 K": [0.43, 0.44, 0.46, 0.57], "600 K": [0.48, 0.48, 0.49, 0.59], "900 K": [0.52, 0.52, 0.53, 0.61]}, "seebeck_mass_in_electron_masses": {"300 K": [0.86, 0.93, 1.2, 1.3], "600 K": [1.2, 1.2, 1.3, 1.3], "900 K": [1.3, 1.3, 1.3, 1.3]}, "highest_power_factor_over_relaxation_time_1e10_W_per_m_K2_s": {"300 K": 14, "600 K": 35, "900 K": 57}, "doping_at_that_power_factor_per_cm3": {"300 K": 2e+20, "600 K": 3e+20, "900 K": 5e+20}, "seebeck_coefficient_at_that_power_factor_microvolt_per_K": {"300 K": 108, "600 K": 141, "900 K": 154}, "gap_of_these_bands_eV": 1.1}, "ground_state": {"method": "r²SCAN", "program": "dft", "energy_above_hull_meV_per_atom": 0, "magnetic_order": "none"}, "notes_on_the_results": {"notes": ["HSE06's levels were calculated at every k-point. A rough fit to them, from r²SCAN's bands, served only to choose the first of those k-points.", "The bands have a gap of 1.10 eV, against a gap of 0.15 eV in r²SCAN with spin–orbit coupling.", "Within 0.3 eV of their top, the valence bands have maxima at Z (one valley), at Z (one valley, 0.05 eV lower), at Γ (one valley, 0.05 eV lower), at Γ (one valley, 0.08 eV lower) and further off at other points. Valleys with a barrier of under 15 meV between them count as one. Where two bands cross, the interpolation can make the crossing look like a valley.", "The sums count the calculated bands' states within 1.2 eV of the band edges, with BoltzTraP2's limit on the Fermi function's argument (fd._FD_XMAX) set to 60. For the second set, our script finds the mean squared velocity at each energy in bins of 0.005 meV, on up to eight randomly shifted k-meshes.", "BoltzTraP2 interpolated the bands from 197 k-points that symmetry leaves distinct, and misses further points near the edges by about 1 meV. As a check, the sums were repeated with those further points in the interpolation, with other random shifts. That changes the given tables of Seebeck coefficients and conductivities by 1% or less, with a coefficient's size taken as at least 86 μV/K and at most 500.", "The undoped crystal's own electrons and holes change the coefficient by 10 μV/K or more up to 10¹⁸ per cm³ at 900 K, and the second set's often at heavier doping and lower temperature too. Those values hang on the gap, and on giving electrons and holes the same relaxation time.", "The undoped values hang on the gap, and the coefficient above all on the assumption that electrons and holes have the same relaxation time. At 600 K they hold only for a perfect crystal, since a real one's defects can outnumber so few carriers. At 300 K so few carriers cross the gap that they aren't given."]}, "run_times": {"this_property": ["r²SCAN+SOC single point with band energies, 4 runs (8 atoms, 216 k-points): from 8 s (bands at 34 k-points) to 19 s (bands at 144 k-points) on 16 vCPUs (AMD EPYC), summing to 49 s.", "r²SCAN+SOC single point with band energies, 4 runs (8 atoms, 216 k-points): from 19 s (bands at 13 k-points) to 24 s (bands at 17 k-points) on 4 vCPUs (Intel Xeon), summing to 87 s.", "Gaussian-process model of a hybrid's correction to the bands, 4 runs: 1 to 2 s each on 4 vCPUs (Intel Xeon), summing to 7 s.", "HSE06+SOC single point with band energies, 3 runs (8 atoms, 75 k-points, light settings): from 39 s to 45 s (both of those: bands at 12 k-points) on 16 vCPUs (AMD EPYC), summing to 2.1 min.", "HSE06+SOC single point with band energies, 2 runs (8 atoms, 75 k-points, bands at 151 k-points, light settings): 5.9 to 8.1 min each on 16 vCPUs (Intel Xeon).", "BoltzTraP2, band interpolation and Boltzmann transport, 2 runs (8 atoms, 11 bands): 21 s (197 irreducible k-points) and 27 s (221 irreducible k-points) on 4 vCPUs (AMD EPYC).", "BoltzTraP2, band interpolation and search for valleys (8 atoms, 11 bands, 197 irreducible k-points): 6 s on 4 vCPUs (AMD EPYC).", "Together these used 4.7 vCPU-hours."]}}